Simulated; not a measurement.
{"formula": "RbCO3", "space_group": "C2/c", "property": "elastic stiffness", "method": {"name": "r²SCAN, from the stresses under strains of about 1% with the atoms relaxed, at 0 K", "program": "dft", "known_error": "In our tests of r²SCAN on semiconductors and insulators without moments, the bulk modulus was typically 6% from the measured one (167 crystals), and the shear modulus 4%, mostly too high (57)."}, "notes": ["The constants are the independent ones, in Voigt's notation, with x along a and y in the plane of a and b.", "The first three moduli are a polycrystal's, as Hill's means of Reuss's and Voigt's bounds, and they give the sound speeds and the Debye temperature. The hydrostatic bulk modulus is a single crystal's, in the limit of zero pressure. The minimum conductivity is Cahill's estimate of what vibrations alone would carry in the same solid fully disordered, at high temperature, and isn't the crystal's.", "An elastically stable crystal can still have unstable vibrations.", "The remaining notes are on the crystal's structure and ground state.", "A measured crystal that otherwise matches it is reported with a distortion to a lower symmetry, which the calculated one lacks.", "The gap in r²SCAN is typically 20 to 30% too narrow, by our tests."], "caution": "Some of these results are doubtful; see the notes after them.", "values": {"bulk_modulus_GPa": 27.2, "shear_modulus_GPa": 8.8, "young_modulus_GPa": 23.9, "poisson_ratio": 0.35, "elastically_stable": true, "elastic_constants_GPa": {"C11": 26.3, "C12": 20.0, "C13": 21.0, "C22": 60.4, "C23": 21.2, "C33": 56.1, "C44": 6.9, "C55": 10.0, "C66": 10.5, "C15": -0.8, "C25": 2.9, "C35": 13.4, "C46": -0.8}, "density_g_per_cm3": 3.13, "hydrostatic_bulk_modulus_GPa": 24.7, "bulk_modulus_bounds_GPa": [24.7, 29.7], "shear_modulus_bounds_GPa": [6.8, 10.9], "universal_anisotropy_index": 3.2, "bulk_over_shear_modulus": 3.08, "young_moduli_along_x_y_z_GPa": [11.4, 44.0, 19.6], "linear_compressibilities_along_x_y_z_per_TPa": [27.4, 5.15, 8.03], "longitudinal_sound_speed_km_per_s": 3.53, "transverse_sound_speed_km_per_s": 1.68, "mean_sound_speed_km_per_s": 1.89, "debye_temperature_K": 226, "minimum_lattice_thermal_conductivity_W_per_m_K": 0.62}, "structure": {"cell": {"a": 9.601, "b": 10.605, "c": 7.598, "beta": 127.06}, "sites": [["Rb", "4e", 0, 0.1599, 0.25], ["Rb", "4e", 0, 0.7629, 0.25], ["C", "8f", 0.2042, 0.4741, 0.2671], ["O", "8f", 0.0652, 0.4574, 0.5879], ["O", "8f", 0.1932, 0.0497, 0.0835], ["O", "8f", 0.2091, 0.3579, 0.2567]], "relaxed_in": "r²SCAN", "starting_structure": "a measured one from the Crystallography Open Database"}, "ground_state": {"method": "r²SCAN", "program": "dft", "energy_above_hull_meV_per_atom": 45, "magnetic_order": "none"}, "notes_on_the_results": {"notes": ["The crystal is so anisotropic that its polycrystal's shear modulus, and what follows from that, is only a rough guide.", "The remaining notes are on the crystal's structure and ground state.", "The crystal's relaxation began in space group P2_1/c with 40 atoms in the primitive cell, and ended within 0.03 Å of the higher symmetry of space group C2/c."]}, "run_times": {"this_property": ["r²SCAN relaxation in a fixed cell for the elastic constants, 9 runs (20 atoms, 60 k-points): from 7 s (1 step) to 33 s (7 steps) on 16 vCPUs (Intel Xeon), summing to 2.9 min."]}}